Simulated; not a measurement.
{"formula": "RbNpCl5", "space_group": "C2/c", "property": "relaxed structure and formation energy", "method": {"name": "r²SCAN+U (U = 1 eV on Np)", "program": "dft", "known_error": "On 18 oxides and halides of Np and Pu in our tests, each left out of the fit of its elements' energies, it missed measured formation enthalpies by 0.04 eV per atom on average, but, partly against estimated enthalpies, it put some halides 0.05 to 0.27 too low."}, "notes": ["A learned potential took the relaxation's first steps, and DFT finished it. No distortion of lower symmetry was looked for, except any that an order of spins or orbitals brings, so the crystal may be unstable against one.", "The values with spin–orbit coupling rest on a further run, with no atom moved and the spins started along c. All the others leave it out.", "The hull is built from a list of measured and predicted phases of these elements, in the same method. Most of those were relaxed by a learned potential and then loosely by DFT, which in a few left the potential's cell as it was.", "The energies of the metals with a U, and of O₂, F₂ and Cl₂, each have a shift that is fitted to measured formation enthalpies.", "In our tests on halides, partly against estimated enthalpies, the method favoured trivalent Np too much, by up to 0.25 eV per atom, which bears on the energy above the hull.", "A label such as Cl1 counts that element's sites, in the structure's order.", "The formation energy is relative to bcc Rb, Np's fitted energy and Cl₂'s fitted energy.", "Our list of phases has no other structure of this formula, so none was compared.", "The moments on neptunium are the spins alone, without the orbital moment, which opposes the spin and is usually as large or larger. The real moments on neptunium, and their order, may be quite different, or they may vanish.", "Neptunium has no stable isotope, so this crystal is radioactive.", "The formation energy isn't corrected for spin–orbit coupling.", "In our tests on NpO₂ and PuO₂, the gap in r²SCAN+U was 0.9 to 1.4 eV too narrow (against the measured gaps in McCleskey et al., J. Appl. Phys. 113, 013515, 2013).", "With spin–orbit coupling a gap in r²SCAN+U is usually too narrow, so it needn't be nearer the real one than the gap without.", "r²SCAN+U can choose the wrong magnetic order, or give one to a crystal that really has none."], "caution": "Some of these results are doubtful; see the notes after them.", "values": {"formation_energy_eV_per_atom": -2.147, "energy_above_hull_meV_per_atom": 26, "band_gap_eV": 2.23, "gap_is_direct": false, "least_direct_gap_eV": 2.25, "density_g_per_cm3": 3.31, "volume_Å3_per_atom": 35.83, "magnetic_order": "antiferromagnetic", "kind_of_order_is_decided_in_this_method": true, "net_moment_μB_per_formula_unit": 0.0, "band_gap_with_spin_orbit_eV": 2.12, "dimensions_of_bonding": 3, "is_polar": false, "nearest_neighbours_Å": {"Np–Cl": 2.55, "Rb–Cl": 3.3}, "neighbours": {"Rb": "7 Cl at 3.30 to 3.51 Å", "Np": "6 Cl (2 at 2.55, 2 at 2.59 and 2 at 2.73 Å) [NpCl₆ octahedron, angles 87 to 93°]", "Cl1": "2 Np at 2.73 Å (158° apart) and 1 Rb at 3.44 Å", "Cl2": "1 Np at 2.59 Å and 2 Rb at 3.30 and 3.51 Å", "Cl3": "1 Np at 2.55 Å and 1 Rb at 3.33 Å"}, "lowest_mixture_of_other_formulas": [{"formula": "Rb2NpCl6", "space_group": "P2_1/c", "share_of_atoms": 0.643, "formation_energy_eV_per_atom": -2.239, "structure_is_from": "Alexandria"}, {"formula": "NpCl4", "space_group": "C2/m", "share_of_atoms": 0.357, "formation_energy_eV_per_atom": -2.055, "structure_is_by_analogy": true}], "energy_above_that_mixture_meV_per_atom": 26}, "structure": {"cell": {"a": 12.164, "b": 8.384, "c": 10.741, "beta": 113.67}, "sites": [["Rb", "4e", 0, 0.4717, 0.25], ["Np", "4a", 0, 0, 0], ["Cl", "4e", 0, 0.061, 0.25], ["Cl", "8f", 0.0885, 0.2834, 1.013], ["Cl", "8f", 0.2093, 0.1207, 0.616]], "relaxed_in": "r²SCAN+U (U = 1 eV on Np)", "before_relaxation": {"source": "a calculated one from the Alexandria database", "space_group": "C2/c", "cell": {"a": 12.654, "b": 8.861, "c": 10.702, "beta": 113.91}, "sites": [["Rb", "4e", 0, 0.4603, 0.25], ["Np", "4a", 0, 0, 0], ["Cl", "4e", 0, 0.0621, 0.25], ["Cl", "8f", 0.0616, 0.2785, 0.9974], ["Cl", "8f", 0.2107, 0.0827, 0.614]]}}, "notes_on_the_results": {"notes": ["The lowest orders that were compared lie within 1 meV per magnetic atom of each other, so in this method the crystal would order only below about 10 K, if at all, unless other pairs of spins couple more strongly.", "Through its 6 Cl, Np shares corners with 2 Np (Np–Cl–Np 158°). That count leaves out Rb.", "The NpCl₄ in the mixture lies 8 meV per atom below a measured form, which is in space group I4_1/amd (COD 4031207).", "Occupations of the f shells' natural orbitals, out of 1 for each spin, with U = 1 eV on Np: Np, majority 1.00 × 3, 0.19, 0.17, 0.10, 0.00 and minority 0.12, 0.11, 0.07, 0.04, 0.02 × 2, 0.00. These 5f orbitals are found without spin–orbit coupling, which would mix them, so the real states are combinations of them.", "The electrons with a U may settle in several states, and this is the lowest that a search found in this cell.", "The band gap is indirect, from the zone-boundary point k = (0, 0, 0.5) to the zone-boundary point k = (0.5, 0.5, −0.5). The least direct gap lies at the zone-boundary point k = (0, 0, 0.5). Here k is in the reciprocal axes of the conventional cell."]}, "run_times": {"relaxation_and_ground_state": ["The learned potential PET-OMat, first guess at the structure, which DFT may not use (14 atoms): 7 s on 4 vCPUs (Intel Xeon).", "r²SCAN+U single point, 11 runs (14 atoms): from 36 s (15 k-points, light settings) to 1.9 min (18 k-points, spin-polarised) on 4 vCPUs (Intel Xeon), summing to 14 min.", "r²SCAN+U single point, 6 runs (spin-polarised, light settings): from 15 s (28 atoms, 8 k-points) to 64 s (28 atoms, 9 k-points) on 16 vCPUs, summing to 3.5 min.", "r²SCAN+U search for the lowest filling of the orbitals, 2 runs (14 atoms, 9 k-points, spin-polarised, light settings): 65 s to 1.8 min each on 4 vCPUs (Intel Xeon).", "r²SCAN+U relaxation, 3 runs (14 atoms, spin-polarised): from 2.8 min (75 k-points, 2 steps) to 4.7 min (18 k-points, 19 steps) on 16 vCPUs (Intel Xeon), summing to 11 min.", "r²SCAN+U single point with band energies, 3 runs (14 atoms, spin-polarised): from 42 s (15 k-points, bands at 12 k-points) to 1.9 min (75 k-points, bands at 42 k-points) on 16 vCPUs (Intel Xeon), summing to 4.2 min.", "r²SCAN+U+SOC single point with band energies, 2 runs (14 atoms, 15 k-points): 2.9 min (bands at 12 k-points) and 15 min (with a search for the band edges over many further k-points) on 16 vCPUs (Intel Xeon).", "Together these used 11 vCPU-hours."]}}